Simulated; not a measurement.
{"property": "how strain changes a hop's barrier", "host": "fcc Cu", "formula": "Cu", "defect": "In on a site of Cu paired with a vacancy of Cu", "symbol": "In_Cu–v_Cu", "method": "Plane-wave PAW DFT, in a supercell of 108 sites with 4×4×4 k-points, Methfessel–Paxton smearing of 0.2 eV and the defect's own symmetry, at 0 K and without vibrations, dispersion or spin–orbit coupling. The starts are the lowest form and the highest saddle of the lowest path for long-range travel that a search with elastic bands had found in r²SCAN, without strain and with an older build. That path keeps the vacancy within 3.6 Å of the guest. PBEsol relaxed the atoms to 0.005 eV/Å without strain, and to 0.01 at each strain of the series. The saddle, to twice those forces, came from a minimum-mode search on 2×2×2 k-points that tested its curvature and order once but not its ends, and was mostly followed by relaxations across that mode and our own Newton steps along it. r²SCAN and RPBE each moved the atoms again, without strain. Each method has its own lattice and elastic constants, and its cutoff's middle is 390 eV in PBEsol, 450 eV in r²SCAN and 390 eV in RPBE. Each relaxed cell was searched for lower electronic states of that symmetry. A strained one starts from the unstrained structure and magnetic order, so another form may come lower under strain. Dipoles come from the stress less the perfect supercell's, averaged over the defect's own symmetry.", "known_error": "This kind missed its check against measurements. The main methods missed five measured migration volumes, all small and four of them in metals, by 93% of their mean size on average, and one in its sign. PBEsol came within 15% on average of ten activation volumes of diffusion in Cu, Ag, Au and Al, but those are mostly the vacancy's formation. Five interstitials' anisotropies at rest in bcc metals came within 4% on average, though four were measured only as one range. No compound or saddle's anisotropy was checked. The k-mesh suits the barrier and the migration volume, in which its error mostly cancels, but is coarse for each state's own relaxation volume and dipole. ", "definitions": "Strain and stress are positive in tension. The conventional cell's a lies along x and its b in the plane of x and y, and tensors are listed as xx, yy, zz, yz, xz and xy. The elastic dipole is minus the formation energy's slope in the strain, with the atoms' chemical potentials fixed. The relaxation volume is that energy's slope in the pressure, where 1 Å³ is 6.24 meV/GPa. It's the crystal's change of volume at a fixed number of sites. An atom's listed neighbours are only its nearest, and may leave out bonds that are over about a tenth longer. So these volumes and the series leave out the new site that a vacancy's atom may take elsewhere, which its formation volume and enthalpy would include. The barrier is the saddle's energy over the lowest form's, which needn't lie beside it, and leaves out the defect's formation. The migration dipole is the saddle's less the mean over the lowest form's orientations, and a positive migration volume means that pressure raises the barrier. Under biaxial strain the crystal is a film on the named plane with a free face, and under uniaxial stress a bar along the named direction with free sides, both by linear elasticity. Slopes are for the printed orientation under each equivalent plane or direction. The series takes at each sign the one that lowers the energy most, as if the defect could turn, and does so for the form and the saddle separately, so it gives the easiest copy of this hop, which needn't be enough for long-range travel. The barrier's slopes hold only while a strain splits the lowest form's orientations by less than kT.", "notes": [], "host_crystal": {"space_group": "Fm-3m", "a_b_c_Å": {"PBEsol": [3.563, 3.563, 3.563], "r²SCAN": [3.576, 3.576, 3.576], "RPBE": [3.673, 3.673, 3.673]}, "volume_per_atom_Å3": {"PBEsol": 11.31, "r²SCAN": 11.43, "RPBE": 12.39}, "bulk_modulus_GPa": {"PBEsol": 168, "r²SCAN": 163, "RPBE": 124}, "elastic_constants_in_PBEsol_GPa": {"C11": 210, "C12": 148, "C44": 93}}, "lowest_form": {"structure_in_PBEsol": {"point_group_within_0.04_Å": "mm2", "in_words": "One In has 11 Cu at 2.55 to 2.75 Å, and lies 0.22 Å from a site of Cu, which in the perfect crystal has 12 neighbours at a mean 2.52 Å. A site of Cu, which in the perfect crystal has 12 neighbours at a mean 2.52 Å, is empty, with 1 In at 2.30 Å and 11 Cu at 2.47 to 2.60 Å from its middle.", "nearest_atoms_Å": ["In -0.81 -0.81 0.00", "Cu -0.94 2.55 0.00", "Cu 2.55 -0.94 0.00", "Cu 2.56 2.56 0.00", "Cu 0.82 2.58 1.77", "Cu 2.58 0.82 1.77", "Cu 0.82 2.58 -1.77", "Cu 2.58 0.82 -1.77", "Cu 0.88 -0.97 1.89", "Cu -0.97 0.88 1.89", "Cu 0.88 -0.97 -1.89", "Cu -0.97 0.88 -1.89", "Cu -2.79 0.87 0.00", "Cu 0.87 -2.79 0.00", "Cu -2.78 -0.96 1.81", "Cu -0.96 -2.78 1.81", "Cu -2.78 -0.96 -1.81", "Cu -0.96 -2.78 -1.81", "Cu -2.76 -2.76 0.00"]}, "Bader_charges_and_volumes_in_PBEsol": "In +0.43 e and 15.8 Å³", "elastic_dipole_eV": {"PBEsol": [4.3, 4.3, 6.6, 0.0, 0.0, -1.4], "r²SCAN": [4.5, 4.5, 6.7, 0.0, 0.0, -1.4], "RPBE": [3.8, 3.8, 5.7, 0.0, 0.0, -1.1]}, "relaxation_volume_Å3": {"PBEsol": 4.8, "r²SCAN": 5.2, "RPBE": 5.7}}, "saddle": {"structure_in_PBEsol": {"point_group_within_0.04_Å": "m", "in_words": "One In has 12 Cu at 2.56 to 2.71 Å, and lies 0.17 Å from a site of Cu, which in the perfect crystal has 12 neighbours at a mean 2.52 Å. One Cu lies between the sites, with 4 Cu at 2.32 to 2.38 Å. A site of Cu, which in the perfect crystal has 12 neighbours at a mean 2.52 Å, is empty, with 1 In at 2.35 Å and 10 Cu at 2.44 to 2.68 Å from its middle. A site of Cu, which in the perfect crystal has 12 neighbours at a mean 2.52 Å, is empty, with 11 Cu at 2.40 to 2.67 Å from its middle.", "nearest_atoms_Å": ["In -1.91 -0.62 0.00", "Cu 0.62 0.30 0.00", "Cu 1.59 1.08 1.95", "Cu 1.59 1.08 -1.95", "Cu -0.20 -0.75 1.98", "Cu -0.20 -0.75 -1.98", "Cu -0.12 -2.47 0.00", "Cu 3.22 1.00 0.00", "Cu 1.50 2.75 0.00", "Cu -1.99 2.78 0.00", "Cu 3.27 -2.48 0.00", "Cu -0.23 2.79 1.77", "Cu -0.23 2.79 -1.77", "Cu 3.28 -0.73 1.78", "Cu 3.28 -0.73 -1.78", "Cu 1.55 -2.50 1.80", "Cu 1.55 -2.50 -1.80", "Cu -2.02 1.11 1.89", "Cu -2.02 1.11 -1.89", "Cu -3.86 1.10 0.00"]}, "Bader_charges_and_volumes_in_PBEsol": "In +0.41 e and 15.0 Å³; Cu +0.04 e and 13.3 Å³", "elastic_dipole_eV": {"PBEsol": [5.4, 4.0, 11.2, 0.0, 0.0, -0.5], "r²SCAN": [5.8, 4.5, 11.3, 0.0, 0.0, -0.7], "RPBE": [4.7, 3.7, 9.8, 0.0, 0.0, -0.5]}, "relaxation_volume_Å3": {"PBEsol": 6.5, "r²SCAN": 7.1, "RPBE": 7.8}}, "hop": {"largest_moves_between_its_ends": "Cu by (-1.7, 1.8, 0.0) Å", "barrier_eV": {"PBEsol": 0.87, "r²SCAN": 0.85, "RPBE": 0.73}, "migration_dipole_eV": {"PBEsol": [0.3, -1.0, 6.1, 0.0, 0.0, -0.5], "r²SCAN": [0.5, -0.8, 6.0, 0.0, 0.0, -0.7], "RPBE": [0.3, -0.8, 5.3, 0.0, 0.0, -0.5]}, "migration_volume_Å3": {"PBEsol": 1.7, "r²SCAN": 1.9, "RPBE": 2.1}, "slopes_of_the_barrier": {"meV_per_%_of_biaxial_strain": {"(1 1 1), (1 1 -1)": {"PBEsol": -29, "r²SCAN": -32, "RPBE": -26}, "(1 -1 -1), (1 -1 1)": {"PBEsol": -17, "r²SCAN": -17, "RPBE": -15}}, "meV_per_%_of_strain_under_uniaxial_stress": {"[1 0 0]": {"PBEsol": 18, "r²SCAN": 17, "RPBE": 16}, "[0 1 0]": {"PBEsol": 37, "r²SCAN": 35, "RPBE": 31}, "[0 0 1]": {"PBEsol": -64, "r²SCAN": -61, "RPBE": -56}}}, "classical_rates_with_an_assumed_prefactor_of_1e13_per_s": {"at_400_°C": {"log10_of_hops_per_s": {"PBEsol": 6.5, "r²SCAN": 6.6, "RPBE": 7.5}, "factor_at_1_GPa_of_pressure": {"PBEsol": 0.83, "r²SCAN": 0.81, "RPBE": 0.8}, "range_of_the_methods_in_decades": 1.0}}}, "agreement_of_the_methods": "Each of the defect's volumes and slopes has 3 methods. Of the 8 that aren't close to zero, they agree on every sign, and their range is a median 16% of the largest size.", "series_in_PBEsol": {"hydrostatic_pressure": {"volume_change_%": [-1.5, 0.0, 1.5], "pressure_GPa": [2.62, 0.0, -2.42], "lowest_form": {"mean_distance_from_In_to_its_11_nearest_Cu_Å": [2.608, 2.622, 2.637], "mean_distance_from_an_empty_site_of_Cu_to_its_neighbours_Å": [2.496, 2.512, 2.528]}, "saddle": {"mean_distance_from_In_to_its_12_nearest_Cu_Å": [2.613, 2.627, 2.641], "mean_distance_from_an_empty_site_of_Cu_to_its_neighbours_less_any_that_has_left_its_site_Å": [2.531, 2.546, 2.559]}, "barrier_eV": [0.893, 0.865, 0.838]}, "biaxial_strain_on_(1 1 1)_unless_another_is_named": {"strain_%": [-2.0, -1.0, 0.0, 1.0, 2.0], "stress_GPa": [-7.39, -3.45, 0.0, 3.0, 5.59], "volume_change_per_unit_strain": 1.28, "lowest_form": {"plane": ["(1 -1 -1)", "(1 -1 -1)", null, "(1 1 1)", "(1 1 1)"], "mean_distance_from_In_to_its_11_nearest_Cu_Å": [2.605, 2.613, 2.622, 2.638, 2.654], "mean_distance_from_an_empty_site_of_Cu_to_its_neighbours_Å": [2.488, 2.5, 2.512, 2.527, 2.542]}, "saddle": {"plane": ["(1 -1 -1)", "(1 -1 -1)", null, "(1 1 1)", "(1 1 1)"], "mean_distance_from_In_to_its_12_nearest_Cu_Å": [2.604, 2.616, 2.627, 2.641, 2.654], "mean_distance_from_an_empty_site_of_Cu_to_its_neighbours_less_any_that_has_left_its_site_Å": [2.52, 2.532, 2.546, 2.558, 2.57]}, "barrier_eV": [0.919, 0.896, 0.865, 0.852, 0.84]}, "uniaxial_stress_along_[1 0 0]_unless_another_is_named": {"strain_%": [-1.0, 0.0, 1.0], "stress_GPa": [-0.84, 0.0, 0.92], "volume_change_per_unit_strain": 0.17, "lowest_form": {"direction": ["[1 0 0]", null, "[0 0 1]"], "mean_distance_from_In_to_its_11_nearest_Cu_Å": [2.623, 2.622, 2.628], "mean_distance_from_an_empty_site_of_Cu_to_its_neighbours_Å": [2.51, 2.512, 2.513]}, "saddle": {"direction": ["[0 1 0]", null, "[0 0 1]"], "mean_distance_from_In_to_its_12_nearest_Cu_Å": [2.627, 2.627, 2.629], "mean_distance_from_an_empty_site_of_Cu_to_its_neighbours_less_any_that_has_left_its_site_Å": [2.543, 2.546, 2.547]}, "barrier_eV": [0.837, 0.865, 0.823]}}, "run_times": ["PBEsol relaxation and search for lower states of the perfect supercell, in the DFT code (108 atoms): 77 s on 16 vCPUs (AMD EPYC).", "PBEsol relaxation and search for lower states, in the DFT code (107 atoms): 430 s on 16 vCPUs (AMD EPYC).", "PBEsol relaxations and searches for lower states under strain of the perfect supercell, in the DFT code, 6 runs (108 atoms): 120 to 403 s each on 16 vCPUs (AMD EPYC).", "PBEsol relaxations and searches for lower states under strain, in the DFT code, 3 runs (107 atoms): 915 to 2,660 s each on 16 vCPUs (AMD EPYC).", "PBEsol saddle search, in the DFT code (107 atoms): 710 s on 16 vCPUs (Intel Xeon).", "PBEsol saddle search and search for lower states, in the DFT code (107 atoms): 903 s on 16 vCPUs (AMD EPYC).", "PBEsol saddle searches and searches for lower states under strain, in the DFT code, 2 runs (107 atoms): 1,334 to 1,578 s each on 16 vCPUs (Intel Xeon).", "PBEsol saddle searches and searches for lower states under strain, in the DFT code, in which at least one calculation stopped for want of memory (107 atoms): 513 s on 16 vCPUs (AMD EPYC).", "PBEsol saddle searches and searches for lower states under strain, in the DFT code (107 atoms): 1,809 s on 32 vCPUs (AMD EPYC).", "r²SCAN relaxation and search for lower states of the perfect supercell, in the DFT code (108 atoms): 148 s on 16 vCPUs (AMD EPYC).", "r²SCAN relaxation and search for lower states, in the DFT code (107 atoms): 664 s on 16 vCPUs (AMD EPYC).", "r²SCAN saddle search and search for lower states, in the DFT code (107 atoms): 1,092 s on 16 vCPUs (AMD EPYC).", "RPBE relaxation and search for lower states of the perfect supercell, in the DFT code (108 atoms): 75 s on 16 vCPUs (AMD EPYC).", "RPBE relaxation and search for lower states, in the DFT code (107 atoms): 334 s on 16 vCPUs (AMD EPYC).", "RPBE saddle search and search for lower states, in the DFT code (107 atoms): 603 s on 16 vCPUs (AMD EPYC)."]}